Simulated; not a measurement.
{"formula": "NaZnPO4", "space_group": "P2_1/c", "property": "band gap", "method": {"name": "HSE06, without phonons or spin–orbit coupling, but for the values that name the coupling", "program": "dft"}, "notes": ["Coordinates of k are in the reciprocal axes of the conventional cell."], "values": {"band_gap_eV": 5.87, "gap_type": "indirect, but nearly direct", "valence_top_at": "zone-boundary point k = (0.5, 0, 0)", "conduction_bottom_at": "Γ", "least_direct_gap_eV": 5.9, "least_direct_gap_at": "Γ", "band_gap_with_spin_orbit_eV": 5.86}, "structure": {"cell": {"a": 5.201, "b": 9.957, "c": 8.991, "beta": 124.95}, "sites": [["Na", "4e", 0.2007, 0.1164, 0.4841], ["Zn", "4e", 0.3019, 0.6699, 0.5068], ["P", "4e", 0.4202, 0.0983, 0.2195], ["O", "4e", 0.1126, 0.1265, 0.202], ["O", "4e", 0.3055, 0.6441, 0.087], ["O", "4e", 0.4164, 0.1745, 0.0701], ["O", "4e", 0.4724, 0.553, 0.714]], "relaxed_in": "r²SCAN", "starting_structure": "a calculated one from the Materials Project"}, "ground_state": {"method": "r²SCAN", "program": "dft", "energy_above_hull_meV_per_atom": 0, "band_gap_eV": 4.58, "magnetic_order": "none"}, "notes_on_the_results": {"notes": ["The gap with spin–orbit coupling is HSE06's, less the 0.01 eV that the coupling takes from the gap in r²SCAN on this structure."], "on_the_method": {"known_error": "In our tests on crystals other than halides to which it gave 4 to 6 eV, HSE06 missed 14 measured band gaps by 0.4 eV on average, nearly always too narrow, and 28 edges of absorption by as much, either way."}}, "run_times": {"this_property": ["HSE06 single point with band energies (28 atoms, 12 k-points, bands at 5 k-points): 54 s on 16 vCPUs (Intel Xeon).", "r²SCAN+SOC single point with band energies (28 atoms, 24 k-points, with a search for the band edges over many further k-points): 22 s on 16 vCPUs (AMD EPYC).", "Together these used 20 vCPU-minutes.", "Of these, the runs added for a study of the band edges with spin–orbit coupling (methods run: r²SCAN+SOC) used 5.9 vCPU-minutes.", "A calculation may also rest on runs that weren't added for it."]}}